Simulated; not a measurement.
{"formula": "GdNi2Ga3", "space_group": "P6/mmm", "property": "relaxed structure and formation energy", "method": {"name": "r²SCAN", "program": "dft", "known_error": "On alloys and other crystals with few anions or none in our tests, it missed measured formation enthalpies by 0.05 eV per atom and volumes by 1.5% on average. Its competing phases and elements may have used any of our builds. Put on one zero, their energies agreed within 0.13 meV per atom in nine of ten, but about one magnetic run in fifty ended in another state."}, "notes": ["A learned potential took the relaxation's first steps, and DFT finished it. No distortion of lower symmetry was looked for, except any that an order of spins or orbitals brings, so the crystal may be unstable against one.", "The hull is built from a list of measured and predicted phases of these elements, in the same method. Most of those were relaxed by a learned potential and then loosely by DFT, which in a few left the potential's cell as it was.", "In our tests the cohesive energies of 22 transition metals missed by 0.4 eV per atom on average, and a compound carries its elements' errors in proportion.", "The states at the Fermi level are averaged over about 0.1 eV.", "The formation energy is relative to ferromagnetic hcp Gd, ferromagnetic fcc Ni and α-Ga.", "r²SCAN can choose the wrong magnetic order in a metal."], "structure": {"cell": {"a": 5.206, "c": 3.97}, "sites": [["Gd", "1a", 0, 0, 0], ["Ni", "2c", "1/3", "2/3", 0], ["Ga", "3g", 0.5, 0, 0.5]], "relaxed_in": "r²SCAN", "before_relaxation": {"source": "a calculated one from the Open Quantum Materials Database", "space_group": "P6/mmm", "cell": {"a": 5.248, "c": 4.002}, "sites": [["Gd", "1a", 0, 0, 0], ["Ni", "2c", "1/3", "2/3", 0], ["Ga", "3g", 0.5, 0, 0.5]]}}, "values": {"formation_energy_eV_per_atom": -0.579, "energy_above_hull_meV_per_atom": 8, "cohesive_energy_eV_per_atom": 4.22, "band_gap_eV": 0.0, "states_at_fermi_level_per_eV_per_atom": 0.48, "unenhanced_sommerfeld_coefficient_mJ_per_K2_per_mol_of_atoms": 1.14, "density_g_per_cm3": 8.62, "volume_Å3_per_atom": 15.53, "magnetic_order": "antiferromagnetic", "kind_of_order_is_decided_in_this_method": true, "net_moment_μB_per_formula_unit": 0.0, "dimensions_of_bonding": 3, "is_polar": false, "nearest_neighbours_Å": {"Ni–Ga": 2.49, "Gd–Ni": 3.01}, "neighbours": {"Gd": "6 Ni at 3.01 Å and 12 Ga at 3.27 Å", "Ni": "6 Ga at 2.49 Å, 3 Gd at 3.01 Å and 3 Ni at 3.01 Å", "Ga": "4 Ni at 2.49 Å, 4 Ga at 2.60 Å and 4 Gd at 3.27 Å [icosahedron]"}, "shortest_distances_of_other_pairs_Å": {"Gd–Gd": 3.97}, "lowest_mixture_of_other_formulas": [{"formula": "Gd2Ni3Ga5", "space_group": "Ibam", "share_of_atoms": 0.833, "formation_energy_eV_per_atom": -0.623, "structure_is_by_analogy": true}, {"formula": "NiGa", "space_group": "P6/mmm", "share_of_atoms": 0.167, "formation_energy_eV_per_atom": -0.402, "structure_is_by_analogy": true}], "energy_above_that_mixture_meV_per_atom": 8}, "notes_on_the_results": {"notes": ["The NiGa in the mixture lies 41 meV per atom below a measured form, which is in space group Pm-3m (COD 1523760).", "Another structure of this formula, one built by analogy with a form of DyNi₂Ga₃, in space group P6/mmm too, lies 4 meV per atom above the crystal, which counts as a tie, and has nearly the same volume.", "The relaxed crystal is itself among the listed phases, one from OQMD."]}, "run_times": {"relaxation_and_ground_state": ["The learned potential PET-OMat, first guess at the structure, which DFT may not use (6 atoms): 10 s on 4 vCPUs (AMD EPYC).", "r²SCAN single point, 9 runs (spin-polarised): from 9 s (6 atoms, 150 k-points) to 30 s (12 atoms, 216 k-points, light settings) on 4 vCPUs (Intel Xeon), summing to 2.4 min.", "r²SCAN single point, 2 runs (12 atoms, spin-polarised): 9 s (240 k-points, light settings) and 21 s (650 k-points) on 16 vCPUs (Intel Xeon).", "r²SCAN relaxation, 2 runs (spin-polarised): 12 s (6 atoms, 490 k-points, 5 steps) and 27 s (12 atoms, 650 k-points, 4 steps) on 16 vCPUs (Intel Xeon).", "r²SCAN single point with band energies (12 atoms, 650 k-points, bands at 225 k-points, spin-polarised): 44 s on 16 vCPUs (Intel Xeon).", "Together these used 40 vCPU-minutes."]}}